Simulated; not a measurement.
{"formula": "Al2O3", "space_group": "R-3c", "property": "a calculation that gave no result", "of": {"calculation": "a search for hops in a learned potential", "settings": {"ion": "O", "by": "interstitial"}}, "method": {"name": "a search for hops in a learned potential, for the crystal as relaxed in r²SCAN", "program": "UPET 0.3.1, and the DFT code"}, "notes": ["The remaining notes are on the crystal's structure and ground state.", "The gap in r²SCAN is typically 20 to 30% too narrow, by our tests."], "structure": {"cell": {"a": 4.759, "c": 12.995}, "sites": [["Al", "12c", 0, 0, 0.1481], ["O", "18e", 0.3064, 0, 0.25]], "relaxed_in": "r²SCAN", "starting_structure": "a measured one from the Crystallography Open Database"}, "ground_state": {"method": "r²SCAN", "program": "dft", "energy_above_hull_meV_per_atom": 0, "magnetic_order": "none"}, "notes_on_the_results": {"notes": ["No barrier is given for interstitial O, since the search in the learned potential failed to reach the saddle of a hop that may decide the barrier, and a second search, in PET-OMat, gave no sound path either. So DFT had no sound path to calculate. The search ran in the learned potential PET-MAD, in a supercell of 80 atoms that repeats every 9.5 Å, with the crystal's lattice held. The interstitial and its saddles were then relaxed again in a cell of 320 atoms (14.0 Å), whose energies are given. The potential has no notion of charge. The interstitial is at (0.12, 0.39, 0.21), with 3 Al at 1.88 to 2.17 Å and 1 O at 1.46 Å. Energies are counted from the interstitial's lowest form. The lowest hops are one of 2.48 Å, with its saddle at 1.16 eV; one of 2.95 Å, at 1.18 eV; one of 3.08 Å, at 1.25 eV; one of 2.09 Å, at 1.25 eV; one of 2.33 Å along ⟨2 −1 1⟩, at 1.27 eV. Of 17 candidate hops, 8 were followed to a saddle, and 3 of those proved to be several hops in a row. As the potential relaxes them, without DFT, the hops that it followed to a saddle cross the crystal in the ab plane at 1.25 eV, which is at best an upper limit. That figure doesn't count as a value. Halfway along, and roughly relaxed by the potential in the smaller cell, one hop whose saddle wasn't reached lies at 0.39 eV. The search broke down there, so that is no result. Every barrier, place, length and energy here, but the perfect crystal's, comes from structures that the learned potential relaxed and DFT didn't. Fixed settings of the search for hops, unless a run says otherwise: BFGS relaxes the defect's forms to 0.015 eV/Å or for 150 steps, whichever comes first. A band starts with 5 to 9 images between its ends, and has springs of 1 eV/Å² and the improved tangent. FIRE moves it to 0.3 eV/Å or for 25 steps, and then, with its top image climbing and looser limits for the others, to 0.04 eV/Å or for 80 steps. A band that passes a resting place is split there. A top image that hasn't settled is then moved on its own, by BFGS. A hop is given up if its ends relax to other places, if over 0.12 eV/Å is left on its top image, or if an atom jumps over 2.2 Å between images. In a larger cell BFGS relaxes each form and saddle to 0.01 eV/Å or for 110 steps, with a saddle kept from moving along its band. Any band still running 120 minutes into the search is stopped, and so is any relaxation at 180 minutes. Within one search, any second potential only recalculates the energies, with no atom moved, and its figures aren't given here."]}, "run_times": {"this_calculation": ["The learned potential PET-MAD, relaxations and nudged elastic bands for an interstitial's hops (81 atoms, at least 8 paths, minima and saddles relaxed again with 321 atoms): 26 min on 16 vCPUs (AMD EPYC).", "The learned potential PET-OMat, relaxations and nudged elastic bands for an interstitial's hops (81 atoms, at least 4 paths, minima and saddles relaxed again with 321 atoms): 4.8 min on 16 vCPUs (AMD EPYC).", "Together these used 8.2 vCPU-hours."]}}